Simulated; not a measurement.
{"formula": "Hf5Ga3B", "space_group": "P6_3/mcm", "property": "relaxed structure and formation energy", "method": {"name": "r²SCAN", "program": "dft", "known_error": "On alloys and other crystals with few anions or none in our tests, it missed measured formation enthalpies by 0.05 eV per atom and volumes by 1.5% on average. Its competing phases and elements may have used any of our builds. Put on one zero, their energies agreed within 0.13 meV per atom in nine of ten, but about one magnetic run in fifty ended in another state."}, "notes": ["A learned potential took the relaxation's first steps, and DFT finished it. No distortion of lower symmetry was looked for, except any that an order of spins or orbitals brings, so the crystal may be unstable against one.", "The values with spin–orbit coupling rest on a further run, with no atom moved. All the others leave it out.", "The hull is built from a list of measured and predicted phases of these elements, in the same method. Most of those were relaxed by a learned potential and then loosely by DFT, which in a few left the potential's cell as it was.", "In our tests the cohesive energies of 22 transition metals missed by 0.4 eV per atom on average, and a compound carries its elements' errors in proportion.", "The states at the Fermi level are averaged over about 0.1 eV.", "A label such as Hf1 counts that element's sites, in the structure's order.", "Our list of phases has no other structure of this formula, so none was compared."], "values": {"formation_energy_eV_per_atom": -0.612, "energy_above_hull_meV_per_atom": 9, "cohesive_energy_eV_per_atom": 5.78, "band_gap_eV": 0.0, "states_at_fermi_level_per_eV_per_atom": 0.53, "unenhanced_sommerfeld_coefficient_mJ_per_K2_per_mol_of_atoms": 1.24, "density_g_per_cm3": 11.6, "volume_Å3_per_atom": 17.7, "magnetic_order": "none", "formation_energy_with_spin_orbit_eV_per_atom": -0.614, "band_gap_with_spin_orbit_eV": 0.0, "states_at_fermi_level_with_spin_orbit_per_eV_per_atom": 0.53, "dimensions_of_bonding": 3, "is_polar": false, "nearest_neighbours_Å": {"Hf–B": 2.38, "Hf–Ga": 2.79, "Hf–Hf": 2.81}, "neighbours": {"Hf1": "8 Hf (2 at 2.81 and 6 at 3.46 Å) and 6 Ga at 2.86 Å", "Hf2": "2 B at 2.38 Å (72° apart), 5 Ga (2 at 2.79, 1 at 2.98 and 2 at 3.08 Å) and 10 Hf (2 at 3.33, 4 at 3.40 and 4 at 3.46 Å)", "Ga": "9 Hf at 2.79 to 3.08 Å and 2 Ga at 3.28 Å", "B": "6 Hf at 2.38 Å [BHf₆ octahedron]"}, "lowest_mixture_of_other_formulas": [{"formula": "Hf5Ga3", "space_group": "P6_3/mcm", "share_of_atoms": 0.667, "formation_energy_eV_per_atom": -0.513, "structure_is_from": "the Materials Project"}, {"formula": "HfB2", "space_group": "P6/mmm", "share_of_atoms": 0.167, "formation_energy_eV_per_atom": -1.07, "structure_is_from": "the Materials Project"}, {"formula": "HfGa", "space_group": "I4_1/amd", "share_of_atoms": 0.167, "formation_energy_eV_per_atom": -0.604, "structure_is_by_analogy": true}], "energy_above_that_mixture_meV_per_atom": 9}, "structure": {"cell": {"a": 8.098, "c": 5.61}, "sites": [["Hf", "4d", "1/3", "2/3", 0], ["Hf", "6g", 0.2372, 0, 0.25], ["Ga", "6g", 0.6052, 0, 0.25], ["B", "2b", 0, 0, 0]], "relaxed_in": "r²SCAN", "before_relaxation": {"source": "a guess, made by putting other elements into another crystal's structure, and relaxing or resizing it with learned potentials", "space_group": "P6_3/mcm", "cell": {"a": 8.105, "c": 5.659}, "sites": [["Hf", "4d", "1/3", "2/3", 0], ["Hf", "6g", 0.2353, 0, 0.25], ["Ga", "6g", 0.6034, 0, 0.25], ["B", "2b", 0, 0, 0]]}}, "notes_on_the_results": {"notes": ["The formation energy is relative to hcp Hf, α-Ga and α-rhombohedral B.", "The HfGa in the mixture lies 29 meV per atom below a measured form, which is in space group Pbcm (COD 1522450).", "The relaxed crystal is itself among the listed phases, one built by analogy with a form of Hf₅Pb₃B.", "No lower state came from starting with parallel or opposed spins."]}, "run_times": {"relaxation_and_ground_state": ["The learned potential PET-MAD, first guess at the structure, which DFT may not use (18 atoms): 8 s on 4 vCPUs (AMD EPYC).", "r²SCAN single point, 5 runs (18 atoms): from 23 s (175 k-points, light settings) to 50 s (324 k-points) on 4 vCPUs (Intel Xeon), summing to 2.8 min.", "r²SCAN single point, 8 runs (spin-polarised, light settings): from 7 s (18 atoms, 175 k-points) to 2.3 min (36 atoms, 126 k-points) on 16 vCPUs, summing to 5.5 min.", "r²SCAN relaxation, 2 runs (18 atoms, 5 steps): 21 s (175 k-points) and 38 s (324 k-points) on 16 vCPUs (Intel Xeon).", "r²SCAN single point with band energies (18 atoms, 175 k-points, bands at 78 k-points): 23 s on 16 vCPUs (Intel Xeon).", "r²SCAN single point with density of states (18 atoms, 80 k-points, 640-point k-mesh for the density of states): 20 s on 16 vCPUs (Intel Xeon).", "r²SCAN+SOC single point with density of states (18 atoms, 80 k-points, 640-point k-mesh for the density of states): 30 s on 16 vCPUs (AMD EPYC).", "Together these used 2.2 vCPU-hours."]}}